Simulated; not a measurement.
{"material": "amorphous Sn₄₄In₃₉Ga₁₇ oxide", "nominal_atomic_percent": {"Ga": 6.25, "In": 14.34, "O": 63.24, "Sn": 16.18}, "how_its_cells_were_made": "The learned potential PET-MAD-S 1.6 cooled 6 melts of about 99 atoms (starting temperature 3200 to 4000 K) at 71 to 89 K/ps, with its pressure corrected to DFT's, to 45% of their starting temperature, and then to 300 K in a few ps. VASP, in r²SCAN+rVV10 without spin, then relaxed each glass's atoms and volume at 0 K. Springs kept the hot anions from pairing. So fast a quench leaves more disorder than a real glass has, and the composition may really crystallise or unmix.", "cell": "Number 3 of 6. One cell's values scatter about the glass's.", "atoms_in_the_cell": {"Ga": 6, "In": 14, "O": 62, "Sn": 16}, "structure": {"method": "A learned potential's quench, last relaxed in r²SCAN+rVV10 by our DFT code.", "cubic_cell_side_angstrom": 10.885, "positions_angstrom": {"Ga": [[0.49, 4.2, 6.64], [3.41, 2.06, 0.41], [4.26, 9.09, 0.4], [2.09, 2.82, 8.84], [1.85, 8.14, 7.75], [6.38, 9.96, 9.12]], "In": [[8.29, 1.75, 8.13], [9.0, 1.41, 2.14], [7.62, 7.45, 10.79], [8.34, 4.25, 0.04], [3.29, 5.35, 0.54], [4.77, 7.03, 8.75], [4.16, 7.35, 2.95], [3.77, 1.33, 3.47], [0.54, 6.06, 3.03], [6.72, 1.97, 5.37], [3.89, 3.45, 5.93], [3.31, 10.79, 8.73], [10.87, 5.63, 9.4], [8.12, 5.08, 7.65]], "O": [[8.06, 8.49, 1.68], [7.24, 0.21, 1.87], [0.02, 2.57, 5.87], [1.98, 1.73, 1.81], [9.48, 8.86, 6.7], [6.05, 5.57, 7.67], [7.47, 5.73, 1.2], [1.75, 4.76, 2.05], [2.34, 9.78, 1.07], [0.31, 7.9, 8.78], [10.21, 5.61, 7.34], [10.45, 10.67, 2.17], [10.11, 7.44, 3.89], [7.56, 2.67, 1.1], [7.32, 0.66, 9.65], [5.17, 10.61, 7.78], [1.05, 7.47, 6.13], [8.03, 6.45, 6.02], [0.13, 9.78, 10.37], [10.17, 3.11, 2.77], [5.88, 10.39, 4.62], [5.64, 2.73, 7.05], [1.71, 6.29, 10.27], [0.55, 3.73, 8.48], [5.72, 8.23, 7.09], [8.55, 9.6, 4.04], [5.76, 8.24, 10.13], [8.08, 8.98, 9.33], [4.99, 10.62, 10.47], [10.47, 5.12, 4.84], [5.14, 2.64, 4.33], [4.59, 5.42, 5.31], [7.59, 0.47, 6.6], [3.03, 8.77, 9.57], [4.63, 1.47, 1.65], [3.11, 6.81, 7.58], [3.21, 10.85, 4.93], [3.47, 3.79, 8.09], [8.41, 3.28, 6.5], [4.2, 7.97, 5.04], [4.98, 2.47, 10.23], [2.3, 6.85, 3.71], [10.49, 1.78, 0.4], [10.34, 4.6, 0.3], [6.37, 7.05, 3.77], [2.29, 1.1, 10.08], [2.36, 3.52, 10.72], [2.09, 4.68, 5.96], [3.37, 7.46, 0.96], [9.94, 0.39, 7.84], [7.5, 3.53, 9.1], [2.46, 2.45, 4.65], [0.14, 7.64, 1.45], [2.29, 1.45, 7.51], [5.09, 9.04, 2.11], [4.67, 5.34, 2.25], [0.2, 10.67, 5.08], [8.67, 6.03, 9.59], [2.65, 9.64, 7.08], [7.58, 4.09, 4.03], [4.9, 5.35, 10.05], [8.62, 1.49, 4.32]], "Sn": [[0.94, 0.29, 0.71], [9.82, 8.85, 2.55], [9.44, 3.38, 4.65], [9.97, 7.05, 5.85], [6.78, 9.52, 3.04], [5.36, 3.81, 8.74], [9.88, 9.47, 8.67], [9.22, 10.68, 5.67], [6.04, 6.74, 5.8], [0.67, 3.31, 1.26], [6.53, 5.2, 2.86], [1.53, 8.18, 0.04], [2.78, 6.48, 5.59], [1.54, 1.05, 5.72], [4.53, 9.71, 6.02], [6.25, 1.25, 0.41]]}}, "density": {"method": "The volume that VASP's r²SCAN+rVV10 gave after the learned potential's quench.", "known_error": "It was 4% from the measured density (root mean square) in 45 oxide glasses and dense films.", "g_per_cm3": 6.33}, "thermal_conductivity": {"method": "Calculated by the harmonic theory of Allen and Feldman, in r²SCAN+rVV10 without spin, by our plane-wave PAW DFT code. That relaxed the cell's atoms again at its volume, to 0.003 eV/Å, and found its force constants by perturbation theory, at 500 eV and Γ. They were interpolated to 4×4×4 wavevectors, with the long-ranged forces of the Born charges. A mode's diffusivity sums its couplings to the others by the heat flux, and we gave that sum's delta function a Gaussian's standard deviation of 1.1 meV, which is four spacings of the lower half of the modes. The modes have Bose–Einstein statistics, and the structure is frozen at every temperature. Anharmonicity, the long free paths of sound waves, any electrons' heat and a film's interfaces are left out.", "known_error": "It usually reads low, and it failed its check on films. For about 55 bulk oxide glasses at room temperature, it gave a median 0.8 of the measured value, and 0.65 to 1.1 for eight in ten. About a quarter of those were measured as diffusivities, which we multiplied by our own heat capacities. For 19 oxide and nitride films the median was 0.8 too, but that range was 0.5 to 1.6, and it predicted the changes between one laboratory's films no better than assuming none. In–Zn and In–Ga–Zn oxides read 0.45 to 0.75, and no oxide of Hf or Zr could be checked. Other temperatures are nearly unchecked, and the cold values can be much lower still, as Si₃N₄'s was at 100 K.", "at_300_k_w_per_m_k": 0.752, "along_x_y_and_z_at_300_k_w_per_m_k": [0.747, 0.726, 0.783], "by_temperature_w_per_m_k": {"100 K": 0.402, "150 K": 0.54, "200 K": 0.637, "250 K": 0.705, "300 K": 0.752, "400 K": 0.811, "500 K": 0.843, "600 K": 0.862}}, "dielectric_response": {"method": "Perturbation theory in r²SCAN+rVV10 by our DFT code, on a shifted 2×2×2 mesh, with the ions' part from the harmonic modes at Γ. One soft mode can dominate that part in a cell.", "known_error": "These weren't themselves checked against measurements. In 356 oxide cells both constants were a median 2% above those of a method in VASP, whose static constant erred by about 25% against measured oxides. That one was 1.6 to 1.8 times too high for five of nine films with much La or Zr, and only 0.4 to 0.6 of the four highest measured constants, those of Nb₂O₅, SrTa₂O₆, LaLuO₃ and a bismuth borate.", "electronic_dielectric_constant": 4.12, "static_dielectric_constant": 14.2, "mean_born_charges_e": {"Ga": 3.07, "In": 3.26, "O": -2.07, "Sn": 4.03}}, "run_times": ["r²SCAN+rVV10 relaxation, perturbation theory with a field and Allen–Feldman sums in our DFT code (98 atoms): 726 s on 16 vCPUs (AMD EPYC)."]}